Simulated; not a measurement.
{"formula": "FeNi14Ir", "space_group": "Amm2", "property": "plasma frequency and Fermi velocity", "method": {"name": "r²SCAN", "program": "The DFT code and BoltzTraP2 26.3.1", "known_error": "In our tests on 28 metals, its plasma frequencies missed the measured ones by 13% in the median and were mostly too high, most of all in the magnets Fe and FeSn, at 1.7 and 2.6 times the measured."}, "notes": ["BoltzTraP2 interpolated the bands from 3848 irreducible k-points. The sums over the Fermi surface are at 300 K, without spin–orbit coupling. The plasma frequency is Drude's, unscreened. All electrons are taken to have one mean free path λ, which isn't calculated. Correlations that make electrons heavier are left out.", "These are the figures of the magnetic order that is given, and can change much with that order.", "The remaining notes are on the crystal's structure and ground state.", "r²SCAN puts the magnetic metals Cr, Fe and Co too low in energy beside many of their compounds, so one that has been made can seem unstable, most of all where that element is among its competing phases.", "r²SCAN can give a metal moments that are too large, or that the real one lacks, and can choose the wrong order."], "values": {"plasma_frequency_eV": 4.48, "rms_fermi_velocity_1e5_m_per_s": 2.9, "resistivity_times_mean_free_path_1e-16_ohm_m2": 9.58, "lowest_plasma_frequency_eV": 4.07, "highest_plasma_frequency_eV": 4.71, "resistivity_times_mean_free_path_along_best_axis_1e-16_ohm_m2": 8.33, "resistivity_times_mean_free_path_along_worst_axis_1e-16_ohm_m2": 12.8, "spin_polarisation_of_current_percent": 51}, "structure": {"cell": {"a": 8.131, "b": 4.985, "c": 8.637}, "sites": [["Fe", "2a", 0, 0, 0], ["Ni", "2b", 0.5, 0, 0.168], ["Ni", "2b", 0.5, 0, 0.6674], ["Ni", "4c", 0.2516, 0, 0.8356], ["Ni", "4c", 0.2535, 0, 0.3336], ["Ni", "4d", 0, 0.2491, 0.2493], ["Ni", "4e", 0.5, 0.2507, 0.9167], ["Ni", "8f", 0.2541, 0.247, 0.085], ["Ir", "2a", 0, 0, 0.4992]], "relaxed_in": "r²SCAN", "starting_structure": "a calculated one from the Alexandria database"}, "ground_state": {"method": "r²SCAN", "program": "dft", "energy_above_hull_meV_per_atom": 33, "magnetic_order": "ferromagnetic"}, "notes_on_the_results": {"notes": ["The plasma frequency is 4.71 eV along c, 4.63 along b and 4.07 along a, with a root mean square of 4.48.", "The resistivity times λ is 8.33 × 10⁻¹⁶ Ω m² along c, 8.70 along b and 12.8 along a, with a harmonic mean of 9.58.", "The mean plasma frequency is 3.89 eV for the majority spin and 2.23 eV for the minority spin, which add in squares. In these sums the two spins have 0.15 and 0.85 states per eV and atom, with root-mean-square velocities of 6.43 and 1.57 × 10⁵ m/s. With one relaxation time, the current's spin polarisation is 51%, in favour of the majority spin."]}, "run_times": {"this_property": ["r²SCAN single point with band energies, 35 runs (16 atoms, 1,296 k-points, spin-polarised): from 2.6 min (bands at 241 k-points) to 8.7 min (bands at 160 k-points) on 16 vCPUs, summing to 2.8 h.", "BoltzTraP2, band interpolation and Boltzmann transport, 4 runs (16 atoms): from 12 s (32 bands, 90 irreducible k-points) to 30 s (33 bands, 1,379 irreducible k-points) on 4 vCPUs (AMD EPYC), summing to 82 s.", "BoltzTraP2, band interpolation and Boltzmann transport (16 atoms, 34 bands, 3,848 irreducible k-points): 71 s on 32 vCPUs (AMD EPYC).", "Together these used 45 vCPU-hours."]}}